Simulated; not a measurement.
{"subject": "Diffusion of one Pd adatom at a B step (with a triangular microfacet) of Rh(111)", "series": ["Adatoms at a B step (with a triangular microfacet) of Rh(111), in which the adatom changes", "Pd adatoms at a B step (with a triangular microfacet) of metals' close-packed faces, in which the substrate's metal changes"], "substrate": "The cell has Rh₉₆ and one adatom, in 10.69 × 12.54 Å at 90°, and is 24.7 Å high. It was cut from the fcc crystal (a = 3.780 Å in PBEsol), with close-packed rows along x, and its lowest 48 atoms are held. The slab is the vicinal (3 3 2) face, whose straight steps have no kinks and lie only five or six rows apart. The clean slab was relaxed in each semilocal method, also from one random shake, which found nothing lower by over 0.02 eV. No other reconstruction was tried, whatever the real face does.", "method": {"PBEsol": "Plane-wave PAW in the DFT code, with a cutoff of 420 eV (the middle of a smooth one), 3 × 3 k-points centred on Γ, Gaussian smearing of 0.15 eV extrapolated to zero, and a dipole correction. Sites and saddles were run without spin, unless a test of each found a lower magnetic state. Each site and saddle is converged to 0.03 eV/Å on DFT's own forces, and each saddle's DFT curvature along its path is negative or nearly zero, unless a doubt says otherwise. Forces had an SCF tolerance of 1e-6 eV an atom, which is looser than the default. Each energy had the default, and the program's search for lower electronic states. In a magnetic slab that search keeps the order of the slab's moments.", "r²SCAN+rVV10": "Converged in the same way at its own lattice constant (+0.2%), with a cutoff of 450 eV. Its points began at PBEsol's, and it had no search of its own for other sites or paths.", "RPBE": "Converged in the same way at its own lattice constant (+1.9%), with a cutoff of 420 eV. Its points began at PBEsol's, and it had no search of its own for other sites or paths.", "search": "The learned potential PET-MAD-S v1.6.0, corrected to this case's 29 PBEsol points, proposed the structures. From 19 unlike places it found 7 sites and traced 5 paths between sites, and 3 exchanges with one surface atom, of which DFT followed the lowest if it came within about 0.6 eV of the hops. Every energy here is DFT's, but which sites a saddle joins, and the stability of each point in other directions, rest on that corrected potential.", "left_out": "The energies have no zero-point or thermal part, and no spin–orbit coupling. The cell is neutral, and the surface has no defects but those named."}, "known_errors": ["Against 5 measured barriers along steps, r²SCAN+rVV10's median error is 35% (0.27 eV), and against 10 measured Ehrlich–Schwoebel barriers it is 0.15 eV (120% of their mean size), with 0.68 eV the worst. PBEsol's are 39% and 136%, and RPBE's 30% and 98%. Always guessing the median measured value would err by 18% and 0.05 eV (44%), so both miss our marks. It was noticed afterwards that one measured descent probably counts from a trap at the step's brink. Counted so, r²SCAN+rVV10's median error falls to 0.10 eV (85%), which still misses. Real steps have kinks, at which descent can be easier. On flat faces, mostly of metals, r²SCAN+rVV10's barriers have a median error of 26% against 87 measurements, which misses our mark of 20%.", "Against 26 measured adsorption energies of metal atoms, nearly all on metals, r²SCAN+rVV10's median error is 26% (0.53 eV; always guessing the measured median gives 15%), and it binds too strongly in 21. That misses our mark of 10%.", "A harder search from other starts, begun on another potential, was made for 7 random cases of this sort (1 slower one had not ended, and may do worse). It changed none of 27 barriers by over 0.03 eV, and 1 more had a value in only one of the searches. Rearranged structures are only met by chance, and it met one over 0.1 eV below the usual search's lowest in none of those cases.", "In 4 random cases at steps, one more layer with a finer k-mesh and more vacuum changed barriers by a mean of 0.02 eV (4% of their mean size) and at most 0.05 eV, and adsorption energies by a mean of 0.01 eV (1% or less of their mean size) and at most 0.01 eV. It changed one case's Ehrlich–Schwoebel barriers by more, from +0.09 to -0.06 eV by a hop, and from -0.07 to -0.16 by exchange. Wider terraces weren't tried. "], "meanings": "An adsorption energy is from the clean slab and the free atom, and is negative where the atom binds. The terrace's hop runs along the step, between the first and second rows behind the edge's own. A barrier for descending counts from the lowest site at the brink, or from the terrace's if the brink has none. An Ehrlich–Schwoebel barrier is the descent's saddle less that of the terrace's hop. In an exchange the adatom takes the place of an atom of the edge, and pushes it out to the step's foot. Exchange on the terrace and along the foot isn't covered, though on some (100) faces it is the terrace's easier move.", "doubts": ["Some of these results are doubtful; see the notes after them."], "energies_eV": {"barrier for hopping on the terrace": {"PBEsol": 0.148, "r²SCAN+rVV10": 0.146, "RPBE": 0.125}, "barrier for hopping along the step's foot": {"PBEsol": 0.625, "r²SCAN+rVV10": 0.578, "RPBE": 0.505}, "barrier for descending by a hop": {"PBEsol": 0.616, "r²SCAN+rVV10": 0.605, "RPBE": 0.484}, "Ehrlich–Schwoebel barrier, by a hop": {"PBEsol": 0.492, "r²SCAN+rVV10": 0.519, "RPBE": 0.377}, "barrier for descending by exchange": {"PBEsol": 0.657, "r²SCAN+rVV10": 0.567, "RPBE": 0.634}, "Ehrlich–Schwoebel barrier, by exchange": {"PBEsol": 0.532, "r²SCAN+rVV10": 0.48, "RPBE": 0.528}, "energy at the step's foot, from the terrace": {"PBEsol": -0.828, "r²SCAN+rVV10": -0.789, "RPBE": -0.584}, "adsorption energy at the step's foot": {"PBEsol": -4.497, "r²SCAN+rVV10": -4.485, "RPBE": -3.233}}, "agreement_between_methods": ["The barrier for hopping along the step's foot spans 0.120 eV among these 3 methods, or 21% of their mean size.", "The adsorption energy at the step's foot spans 1.264 eV among these 3 methods, or 31% of their mean size.", "Of descent by a hop and descent by exchange, descent by a hop is lower in PBEsol and RPBE, while descent by exchange is lower in r²SCAN+rVV10.", "They agree on the sign of each energy that more than one of them gives."], "rates_per_second": {"about": "At 25, 100, 250 and 400 °C, for crossing one copy of that saddle from the site that its barrier counts from, by transition-state theory with no tunnelling or recrossing. Every method takes PBEsol's prefactors, which treat the adatom alone, on a held slab, as a quantum harmonic oscillator. The prefactors haven't been checked against measurements, and an error of 0.1 eV in a barrier changes a rate 49-fold at 25 °C and 5.6-fold at 400 °C.", "hopping on the terrace": {"prefactor": "1.7e12, 1.7e12, 1.7e12, 1.7e12 (from vibrations of 2.1, 2.3 and 5.3 THz at the site, and 2.8 and 5.2 THz across the saddle)", "note": "The barrier is under 3 kT from 250 °C in RPBE, and from 400 °C in PBEsol and r²SCAN+rVV10. The motion is then no longer by separate hops, and the rate is only a scale.", "PBEsol": "5.4e9, 1.7e10, 6.4e10, 1.3e11", "r²SCAN+rVV10": "5.8e9, 1.8e10, 6.7e10, 1.4e11", "RPBE": "1.3e10, 3.5e10, 1.1e11, 2.0e11", "fastest_over_slowest": "2.4, 2, 1.7, 1.5"}, "hopping along the step's foot": {"prefactor": "1.9e12, 1.9e12, 1.9e12, 1.9e12 (from vibrations of 2.1, 3.4 and 4.7 THz at the site, and 4.1 and 4.4 THz across the saddle)", "PBEsol": "5.1e1, 6.8e3, 1.8e6, 3.9e7", "r²SCAN+rVV10": "3.2e2, 2.9e4, 5.1e6, 8.9e7", "RPBE": "5.5e3, 2.8e5, 2.6e7, 3.1e8", "fastest_over_slowest": "1.1e2, 42, 14, 7.9"}, "descending by a hop": {"prefactor": "1.5e12, 1.5e12, 1.5e12, 1.5e12 (from vibrations of 2.0, 2.3 and 5.2 THz at the site, and 3.2 and 5.0 THz across the saddle)", "PBEsol": "5.8e1, 7.2e3, 1.7e6, 3.7e7", "r²SCAN+rVV10": "8.9e1, 1.0e4, 2.2e6, 4.4e7", "RPBE": "9.9e3, 4.3e5, 3.2e7, 3.6e8", "fastest_over_slowest": "1.7e2, 61, 19, 9.7"}, "descending by exchange": {"prefactor": "1.7e12, 1.7e12, 1.7e12, 1.7e12 (assumed to be that for hopping on the terrace, so these rates may be tenfold off or more)", "PBEsol": "1.3e1, 2.3e3, 8.0e5, 2.0e7", "r²SCAN+rVV10": "4.4e2, 3.7e4, 5.9e6, 9.6e7", "RPBE": "3.3e1, 4.6e3, 1.3e6, 3.0e7", "fastest_over_slowest": "33, 16, 7.4, 4.7"}}, "sites_and_saddles_in_PBEsol": {"terrace site": {"nearest_neighbours_A": "2 Rh at 2.55, 1 Rh at 2.57", "distance_beyond_the_edge's_row_A": -2.95, "height_over_the_edge's_row_A": 2.08, "most_displaced_atom_of_the_slab": "Rh, by 0.03 Å", "adatom's_Bader_charge_e": -0.03, "adatom's_Hirshfeld_moment_muB": 0.0, "change_in_the_work_function_eV": -0.27, "atoms_around_the_adatom_A": "Pd 0.00 0.00 0.00; Rh -1.36 1.06 -1.88; Rh 1.37 1.06 -1.88; Rh 0.00 -1.22 -2.26; Rh 0.00 3.26 -1.52; Rh -2.67 -1.20 -2.26; Rh 2.68 -1.20 -2.26"}, "saddle on the terrace": {"energy_over_the_terrace_site_eV": 0.148, "nearest_neighbours_A": "2 Rh at 2.49", "distance_beyond_the_edge's_row_A": -3.38, "height_over_the_edge's_row_A": 2.1, "most_displaced_atom_of_the_slab": "Rh, by 0.07 Å", "adatom's_Bader_charge_e": -0.02, "adatom's_Hirshfeld_moment_muB": 0.0, "change_in_the_work_function_eV": -0.26, "adatom's_rough_share_of_the_motion_along_the_path": 0.98, "atoms_around_the_adatom_A": "Pd 0.00 0.00 0.00; Rh -0.72 -0.80 -2.24; Rh 0.67 1.54 -1.84; Rh 1.96 -0.76 -2.16; Rh -2.00 1.46 -1.79; Rh -0.69 3.71 -1.47; Rh 0.65 -3.06 -2.60; Rh 3.33 1.48 -1.82; Rh -3.37 -0.77 -2.21"}, "site at the brink": {"energy_over_the_terrace_site_eV": 0.024, "nearest_neighbours_A": "2 Rh at 2.55, 1 Rh at 2.58", "distance_beyond_the_edge's_row_A": -1.51, "height_over_the_edge's_row_A": 2.06, "most_displaced_atom_of_the_slab": "Rh, by 0.03 Å", "adatom's_Bader_charge_e": -0.04, "adatom's_Hirshfeld_moment_muB": 0.0, "change_in_the_work_function_eV": -0.25, "atoms_around_the_adatom_A": "Pd 0.00 0.00 0.00; Rh 1.37 -0.38 -2.12; Rh -1.37 -0.38 -2.12; Rh 0.00 1.87 -1.77; Rh 0.00 -2.62 -2.49; Rh 2.68 1.86 -1.76; Rh -2.68 1.86 -1.76; Rh 0.00 0.81 -4.10"}, "saddle of the descent by a hop": {"energy_over_the_terrace_site_eV": 0.64, "nearest_neighbours_A": "2 Rh at 2.45", "distance_beyond_the_edge's_row_A": 1.1, "height_over_the_edge's_row_A": 1.66, "most_displaced_atom_of_the_slab": "Rh, by 0.12 Å", "adatom's_Bader_charge_e": -0.04, "adatom's_Hirshfeld_moment_muB": 0.0, "change_in_the_work_function_eV": -0.21, "adatom's_rough_share_of_the_motion_along_the_path": 0.99, "atoms_around_the_adatom_A": "Pd 0.00 0.00 0.00; Rh 1.45 -0.78 -1.81; Rh -1.45 -0.78 -1.81; Rh 0.00 -2.98 -2.16; Rh 0.00 0.46 -3.66; Rh 4.03 -0.80 -1.84; Rh -4.03 -0.80 -1.84; Rh 1.33 2.74 -3.36; Rh -1.34 2.74 -3.36"}, "saddle of the descent by exchange": {"energy_over_the_terrace_site_eV": 0.681, "nearest_neighbours_A": "1 Rh at 2.47, 2 Rh at 2.56", "distance_beyond_the_edge's_row_A": -0.78, "height_over_the_edge's_row_A": 1.58, "most_displaced_atom_of_the_slab": "Rh, by 1.03 Å, with its neighbours 2 Rh at 2.47, 1 Pd at 2.47, 2 Rh at 2.74, 1 Rh at 2.90 Å", "adatom's_Bader_charge_e": -0.09, "adatom's_Hirshfeld_moment_muB": 0.0, "change_in_the_work_function_eV": -0.14, "adatom's_rough_share_of_the_motion_along_the_path": 0.28, "atoms_around_the_adatom_A": "Pd 0.00 0.00 0.00; Rh 0.00 2.07 -1.35; Rh -1.38 -1.22 -1.77; Rh 1.38 -1.22 -1.77; Rh -2.55 1.07 -1.42; Rh 2.55 1.07 -1.42; Rh 0.00 0.01 -3.69; Rh 0.00 -3.43 -2.16"}, "site at the step's foot": {"energy_over_the_terrace_site_eV": -0.828, "nearest_neighbours_A": "1 Rh at 2.59, 2 Rh at 2.66, 2 Rh at 2.68", "distance_beyond_the_edge's_row_A": 2.35, "height_over_the_edge's_row_A": 0.02, "most_displaced_atom_of_the_slab": "Rh, by 0.07 Å", "adatom's_Bader_charge_e": -0.07, "adatom's_Hirshfeld_moment_muB": 0.0, "change_in_the_work_function_eV": -0.05, "atoms_around_the_adatom_A": "Pd 0.00 0.00 0.00; Rh 0.00 -1.08 -2.35; Rh 1.35 1.22 -1.94; Rh -1.35 1.22 -1.94; Rh -1.34 -2.29 -0.41; Rh 1.34 -2.29 -0.41; Rh 2.68 -1.05 -2.29; Rh -2.68 -1.05 -2.29; Rh 0.00 3.47 -1.55"}, "saddle along the step's foot": {"energy_over_the_terrace_site_eV": -0.204, "nearest_neighbours_A": "2 Rh at 2.47, 2 Rh at 2.88", "distance_beyond_the_edge's_row_A": 2.35, "height_over_the_edge's_row_A": 0.1, "most_displaced_atom_of_the_slab": "Rh, by 0.13 Å", "adatom's_Bader_charge_e": -0.02, "adatom's_Hirshfeld_moment_muB": 0.0, "change_in_the_work_function_eV": -0.08, "adatom's_rough_share_of_the_motion_along_the_path": 0.97, "atoms_around_the_adatom_A": "Pd 0.00 0.00 0.00; Rh 0.00 1.29 -2.11; Rh 0.00 -2.43 -0.47; Rh 1.33 -1.04 -2.34; Rh -1.33 -1.04 -2.34; Rh -2.67 -2.31 -0.48; Rh 2.67 -2.31 -0.48; Rh -2.67 1.23 -2.02; Rh 2.67 1.23 -2.02; Rh -1.34 3.49 -1.64; Rh 1.35 3.49 -1.64"}}, "clean_surface": {"work_function_eV": {"PBEsol": 5.09, "r²SCAN+rVV10": 5.02, "RPBE": 4.78}, "largest_Hirshfeld_moment_of_an_atom_muB": {"PBEsol": 0.0, "r²SCAN+rVV10": 0.73, "RPBE": 0.0}}, "free_atom": {"moment_muB": {"PBEsol": 0.0, "r²SCAN+rVV10": 0.0, "RPBE": 0.0}}, "notes_on_the_results": {"doubts": ["The clean slab is magnetic in r²SCAN+rVV10 (up to 0.73 μB on an atom), but not in PBEsol and RPBE. That magnetism may be an error of the functional, which its values then carry."]}, "run_times": ["r²SCAN+rVV10 relaxation of a bulk metal in the DFT code (1 atoms): 9 s on 8 vCPUs (AMD EPYC).", "r²SCAN+rVV10 relaxation of a clean slab (96 atoms): 7,066 s on 16 vCPUs (AMD EPYC).", "PBEsol relaxation of a bulk metal in the DFT code (1 atoms): 8 s on 8 vCPUs (AMD EPYC).", "PBEsol relaxation of a clean slab, 2 runs (96 atoms): 196 to 647 s each on 16 vCPUs (AMD EPYC).", "search for sites and paths on the learned potential PET-MAD-S v1.6.0 (97 atoms): 427 s on 8 vCPUs (AMD EPYC).", "PBEsol single points that steer the search in the DFT code, 7 runs (97 atoms): 12 to 20 s each on one H100.", "search for sites and paths on the learned potential PET-MAD-S v1.6.0, corrected to the DFT points so far, 4 runs (97 atoms): 223 to 439 s each on 8 vCPUs (AMD EPYC, Intel Xeon).", "PBEsol points that settle a minimum, and its search for lower states, in the DFT code, 3 runs (97 atoms): 44 to 56 s each on one H100.", "PBEsol points that settle a saddle, and its search for lower states, in the DFT code, 4 runs (97 atoms): 43 to 55 s each on one H100.", "PBEsol single point of a clean slab, with the search for lower states, in the DFT code (96 atoms): 812 s on 16 vCPUs (AMD EPYC).", "PBEsol states of a free atom in the DFT code (1 atoms): 14 s on 8 vCPUs (AMD EPYC).", "PBEsol single points for the adatom's vibrations in the DFT code, 6 runs (97 atoms): 23 to 24 s each on one H100.", "r²SCAN+rVV10 single point of a clean slab, with the search for lower states, in the DFT code (96 atoms): 1,578 s on 16 vCPUs (AMD EPYC).", "r²SCAN+rVV10 states of a free atom in the DFT code (1 atoms): 108 s on 8 vCPUs (AMD EPYC).", "r²SCAN+rVV10 points that settle a minimum, and its search for lower states, in the DFT code, 3 runs (97 atoms): 55 to 59 s each on one H100.", "r²SCAN+rVV10 points that settle a saddle, and its search for lower states, in the DFT code, 4 runs (97 atoms): 73 to 80 s each on one H100.", "RPBE relaxation of a bulk metal in the DFT code (1 atoms): 8 s on 8 vCPUs (AMD EPYC).", "RPBE relaxation of a clean slab, 2 runs (96 atoms): 241 to 549 s each on 16 vCPUs (AMD EPYC).", "RPBE single point of a clean slab, with the search for lower states, in the DFT code (96 atoms): 771 s on 16 vCPUs (AMD EPYC).", "RPBE states of a free atom in the DFT code (1 atoms): 18 s on 8 vCPUs (AMD EPYC).", "RPBE points that settle a minimum, and its search for lower states, in the DFT code, 3 runs (97 atoms): 40 to 45 s each on one H100.", "RPBE points that settle a saddle, and its search for lower states, in the DFT code, 4 runs (97 atoms): 42 to 51 s each on one H100."]}